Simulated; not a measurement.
{"formula": "Mg6In5Ga", "space_group": "Cmmm", "property": "optical response and colour of a metal", "method": {"name": "r²SCAN", "program": "dft", "known_error": "In our tests on 21 metals, its reflectance near 633 nm missed the measured one by 4 percentage points in the median, but by 19 to 28 in copper, TiN and AuAl₂, and in an earlier test by 38 in VN."}, "notes": ["The spectrum is that of independent particles, without local fields or spin–orbit coupling. The free electrons' damping isn't calculated, but taken as 0.1 eV. The transitions between bands are smeared by 0.1 eV, and their lifetimes, which would smooth peaks and dips, are left out.", "A reflectance is a flat surface's at normal incidence, and the colour is that of its mirror reflection in daylight. They and ε are means over polarisations. The film is free-standing and has that mean ε, and the sunlight is AM1.5G. The sphere is far smaller than the wavelength, and a value for a range is a mean over photon energy.", "The lowest plasmon is taken as the first energy at which ε₁ rises through zero with an ε₂ under 2, or under 5 if that zero is sharp. The strongest peak of energy loss can lie far higher. Over 8 eV ε₁ often grazes zero, so the plasmon can be many eV wide, and another zero could have counted. Its energy hasn't been tested against measurement."], "structure": {"cell": {"a": 4.517, "b": 13.541, "c": 8.629}, "sites": [["Mg", "4k", 0, 0, 0.2589], ["Mg", "8n", 0, 0.3364, 0.2558], ["In", "2b", 0.5, 0, 0], ["In", "4i", 0, 0.1668, 0], ["In", "4j", 0, 0.1646, 0.5], ["Ga", "2c", 0.5, 0, 0.5]], "relaxed_in": "r²SCAN", "starting_structure": "a calculated one from the Alexandria database"}, "values": {"unscreened_plasma_energy_of_free_electrons_eV": 9.07, "least_unscreened_plasma_energy_over_polarisations_eV": 8.68, "polarisation_of_plasmon_and_onset": "none, as they are those of the mean ε", "lowest_plasmon_eV": 11.74, "interband_onset_eV": null, "reflectance_percent": {"450 nm": 82, "550 nm": 83, "633 nm": 77, "650 nm": 75}, "permittivity_at_633_nm": {"ε1": -23, "ε2": 36}, "interband_ε2": {"0.5 eV": 18, "0.75 eV": 7.6, "1 eV": 23, "1.25 eV": 30, "1.5 eV": 13, "2 eV": 33, "3 eV": 8.4, "5 eV": 1.3}, "plasmonic_quality_−ε1/ε2_at_633_nm": 0.63, "colour_CIELAB": {"L*": 93, "a*": -3, "b*": 0, "C*": 3}, "sunlight_absorbed_by_an_opaque_piece_percent": 16, "daylight_through_a_10_nm_film_percent": 12, "width_of_hyperbolic_range_eV": 0.09, "absorption_of_a_small_sphere_in_water_um2_per_um3": {"400 to 700 nm": 6.1, "700 to 1350 nm": 3.0}, "mean_interband_ε2_from_800_to_2500_nm": 19}, "ground_state": {"method": "r²SCAN", "program": "dft", "energy_above_hull_meV_per_atom": 14, "magnetic_order": "none"}, "notes_on_the_results": {"notes": ["The free electrons' plasma energy is 9.07 eV (9.2 along a, 9.3 along b and 8.7 along c). With the transitions between bands, the lowest plasmon lies at 11.74 eV, where the mean ε₁ rises through zero and ε₂, with the free electrons' part, is 0.09. By axis, the lowest plasmons are: none under 8 eV along a, none under 8 eV along b and 1.61 eV along c.", "Up to 8 eV, the mean ε₂ of the transitions between bands has local peaks of 38 at 1.2 eV and 35 at 2.0 eV. It is already over 1 at 0.3 eV, the lowest energy that is looked at, so no onset is given. A clear window, in which it stays under 1 just above the plasmon, is looked for only where the plasmon lies under 5 eV.", "At 633 nm, by axis, ε is −35 + 28i along a, −35 + 28i along b and 1.1 + 53i along c. Depending on the polarisation, it reflects 82% along a, 82% along b and 68% along c, a contrast of 15 points by the unrounded values.", "Between 0.5 and 5 eV, a small sphere of it in water absorbs with its most prominent peak at 1.58 eV, where its cross-section for each volume is 15 μm² per μm³ and ε is −3.5 + 4.0i for the polarisation that absorbs most. By 5 eV that cross-section has risen further, to 89. The sphere's plasmon needs ε₁ near −3.5 and a small ε₂.", "From 1.66 eV to 1.75 eV the crystal is hyperbolic: ε₁ is negative for one polarisation and positive for another, and in both larger in size than ε₂. The loss matters least at 1.68 eV, where ε is −29 + 23i along a, −29 + 22i along b and 9.8 + 7.2i along c. Its lower end is set by the positive ε₁, and just beyond it ε is 5.3 + 5.6i along c. Its upper end is set by the negative ε₁, and just beyond it ε is −26 + 26i along b."]}, "run_times": {"this_property": ["r²SCAN single point with independent-particle optics (12 atoms, 240 k-points, 60-point k-mesh for the optics, 147 bands, k·p interpolation between the k-points): 3.3 min on 4 vCPUs (AMD EPYC)."]}}